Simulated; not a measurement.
{"formula": "Na5NpO4", "space_group": "C2/m", "property": "electric field gradients and quadrupole couplings", "method": {"name": "r²SCAN+U (U = 1 eV on Np)", "program": "dft", "known_error": "In our tests on 74 crystals, none a known magnet or with a U, 83 quadrupole couplings lay typically 10% from the measured ones, but small ones can be far off, and in four salts with nearly degenerate d orbitals Fe's Mössbauer splittings were mostly 1.6 to 3 times too large."}, "notes": ["The gradients are for atoms at rest. Vzz is the tensor's principal value of largest size. A coupling is the size of eQVzz/h, for the isotope's tabulated quadrupole moment Q (Stone, IAEA, INDC(NDS)-0833, 2021). A site's number counts its element's sites in the structure's order.", "Spin–orbit coupling is left out, which can move the gradients at and beside Np. In our tests it moved some heavy elements' by next to nothing, and Bi's in Bi₂Se₃ by over half.", "The gradients are those of the magnetic state, whose order, uneven filling of the orbitals or slight distortion can give a site a gradient or an asymmetry that the structure's symmetry forbids. Where it makes a site's atoms differ, the largest is given. An NQR line leaves out the hyperfine field of that order, which would split it.", "The remaining notes are on the crystal's structure and ground state.", "The ground state's moments on neptunium are the spins alone, without the orbital moments that spin–orbit coupling brings. The real moments on neptunium, and their order, may be quite different, or they may vanish.", "r²SCAN+U can choose the wrong magnetic order, or give one to a crystal that really has none."], "caution": "Some of these results are doubtful; see the notes after them.", "values": {"sites": {"Na1": {"Vzz_1e21_V_per_m2": 2.14, "asymmetry": 0.04, "Vzz_axis": "at 88° to its shortest bond (to O)", "isotope": "23Na", "quadrupole_coupling_size_MHz": 5.38, "highest_NQR_line_MHz": 2.69}, "Na2": {"Vzz_1e21_V_per_m2": -1.0, "asymmetry": 0.85, "Vzz_axis": "along a (towards a neighbouring O)", "isotope": "23Na", "quadrupole_coupling_size_MHz": 2.51, "highest_NQR_line_MHz": 1.4}, "Na3": {"Vzz_1e21_V_per_m2": 0.8, "asymmetry": 0.46, "Vzz_axis": "at 65° to its shortest bond (to O)", "isotope": "23Na", "quadrupole_coupling_size_MHz": 2.02, "highest_NQR_line_MHz": 1.05}, "Np": {"Vzz_1e21_V_per_m2": null}, "O1": {"Vzz_1e21_V_per_m2": -0.91, "asymmetry": 0.99, "isotope": "17O", "quadrupole_coupling_size_MHz": 0.563, "highest_NQR_line_MHz": 0.149}, "O2": {"Vzz_1e21_V_per_m2": -1.1, "asymmetry": 0.38, "isotope": "17O", "quadrupole_coupling_size_MHz": 0.683, "highest_NQR_line_MHz": 0.2}}}, "structure": {"cell": {"a": 14.421, "b": 3.495, "c": 6.839, "beta": 99.77}, "sites": [["Na", "2a", 0, 0, 0], ["Na", "4i", 0.3216, 0, 0.6349], ["Na", "4i", 0.3396, 0, 0.2048], ["Np", "2c", 0, 0, 0.5], ["O", "4i", 0.1531, 0, 0.5729], ["O", "4i", 0.4945, 0, 0.7263]], "relaxed_in": "r²SCAN+U (U = 1 eV on Np)", "starting_structure": "a calculated one from the Alexandria database"}, "ground_state": {"method": "r²SCAN+U", "program": "dft", "energy_above_hull_meV_per_atom": 37, "magnetic_order": "antiferromagnetic"}, "notes_on_the_results": {"notes": ["In 10²¹ V/m², Vzz comes out as +24.0 (asymmetry 0.66) at Np. That isn't given as a value, since the f shell may be partly filled, and this calculation can't be relied on for which of its orbitals are filled.", "Where the asymmetry is near 1, Vzz's sign and axis say little.", "The remaining notes are on the crystal's structure and ground state.", "The electrons with a U may settle in several states, and this is the lowest that a search found in this cell."]}, "run_times": {"this_property": ["r²SCAN+U single point with electric field gradients (20 atoms, 120 k-points, spin-polarised): 56 s on 16 vCPUs (Intel Xeon)."]}}